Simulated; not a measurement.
{"formula": "Ta5Al3", "space_group": "Cmmm", "property": "orbital make-up of the electronic states", "method": {"name": "r²SCAN, with Löwdin's projections of the states", "program": "our DFT code", "known_error": "In our tests on 61 crystals, our DFT code and VASP agreed within 0.05 eV on a centre and 1 point on a share nine times in ten, but another choice of orbitals often changes a share by 10 to 60% of itself, and typically moves a centre by 0.1 eV, or by 0.3 for an early metal's d and 0.7 for a metal's p."}, "notes": ["Our DFT code projects the states on free atoms' orbitals, made orthogonal by Löwdin's method, and our own script averages over energy, so counts and shares are approximate.", "A shell's centre is the mean energy of the middle 80% of its filled states, over all its element's atoms, and its marks are the means around their 10% and 90% points. Its count includes its share of the bonds, so a formally empty shell has one too.", "Energies are from the Fermi level, and states are counted down to −17 eV. A shell may have gaps between its marks, so its centre is a mean and needn't be a level. Weight in a distant band can pull a mark far out, and the centre too.", "Densities of states are of both spins, and are converged to about 5%, except beside narrow peaks and in dips. Those at the Fermi level are averaged over about 0.1 eV, so beside a steep edge they take in its tail.", "The rest of the states lies in shells that aren't named, such as most elements' outer s, or in no orbital, as between the atoms. Most metals' empty p shells aren't projected on, so their neighbours' counts and shares take in part of that weight.", "These states are calculated without spin–orbit coupling, which would split Ta 5d."], "caution": "The crystal's structure or ground state is in some doubt; see the notes after the results.", "values": {"filled_shells": {"Ta 5d": {"electrons_per_atom": 4.1, "centre_eV": -2.04, "lower_mark_eV": -4.6, "upper_mark_eV": -0.5}, "Al 3p": {"electrons_per_atom": 2.3, "centre_eV": -3.23, "lower_mark_eV": -6.7, "upper_mark_eV": -0.8}}, "states_at_the_fermi_level_per_eV_per_atom": 0.55, "mean_states_per_eV_per_atom_in_ranges_from_the_fermi_level": {"−1.5 to 0 eV": 0.86, "−0.3 to 0 eV": 0.61, "0 to 0.3 eV": 0.48, "0 to 1.5 eV": 0.45}, "shares_at_the_fermi_level_percent": {"Ta 5d": 79, "Al 3p": 11, "the rest": 9}, "states_at_the_fermi_level_per_eV_per_atom_of_its_element": {"Ta 5d": 0.69, "Al 3p": 0.17}}, "structure": {"cell": {"a": 8.578, "b": 8.713, "c": 3.642}, "sites": [["Ta", "2a", 0, 0, 0], ["Ta", "4e", 0.25, 0.25, 0], ["Ta", "4h", 0.2565, 0, 0.5], ["Al", "2b", 0.5, 0, 0], ["Al", "4j", 0, 0.2486, 0.5]], "relaxed_in": "r²SCAN", "starting_structure": "a calculated one from the Alexandria database"}, "ground_state": {"method": "r²SCAN", "program": "our DFT code", "energy_above_hull_meV_per_atom": 72, "magnetic_order": "none"}, "notes_on_the_results": {"notes": ["Within 1.5 eV of the Fermi level the density of states, per eV and atom and averaged over about 0.1 eV, is highest (1.12) at −0.90 eV. Within 1.5 eV of the Fermi level it is lowest (0.33) at +0.70 eV.", "The remaining notes are on the crystal's structure and ground state.", "Another structure of this formula, one from Alexandria in space group I4/mcm, lies 28 meV per atom below the crystal."]}, "run_times": {"this_property": ["Our DFT code, r²SCAN single point with density of states (8 atoms, 360 k-points, 2,178-point k-mesh for the density of states): 19 s on 16 vCPUs (Intel Xeon)."]}}